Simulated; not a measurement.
{"formula": "He", "space_group": "Fm-3m", "property": "band gap", "method": {"name": "HSE06, without phonons or spin–orbit coupling, but for the values that name the coupling", "program": "our DFT code", "known_error": "In our tests on crystals of molecules or rare-gas atoms, HSE06's gap was 2 to 4.6 eV narrower than our G₀W₀'s and 3.8 narrower than one measured band gap, though 0.3 above one edge of absorption."}, "caution": "Some of these results are doubtful; see the notes after them.", "structure": {"cell": {"a": 6.428}, "sites": [["He", "4a", 0, 0, 0]], "relaxed_in": "r²SCAN+rVV10", "starting_structure": "a calculated one from the Materials Project"}, "values": {"band_gap_eV": 17.31, "gap_type": "indirect", "valence_top_at": "W", "conduction_bottom_at": "Γ", "least_direct_gap_eV": 17.34, "least_direct_gap_at": "Γ", "band_gap_with_spin_orbit_eV": 17.31}, "ground_state": {"method": "r²SCAN+rVV10", "program": "our DFT code", "energy_above_hull_meV_per_atom": 0, "band_gap_eV": 18.21, "magnetic_order": "none"}, "notes_on_the_results": {"notes": ["HSE06's gap comes out well under the semilocal one, so its electrons may have settled in another state.", "Spin–orbit coupling doesn't change the gap in r²SCAN on this structure, and so is taken not to change HSE06's.", "The remaining notes are on the crystal's structure and ground state.", "Solid He's energy hardly depends on its volume, so the relaxed volume and density say little. In our tests in r²SCAN, with and without dispersion, hcp He ended at 50 to 62 Å³ per atom in our DFT code, and at 39 to 42 in VASP."]}, "run_times": {"this_property": ["Our DFT code, HSE06 single point with band energies (1 atom, 4×4×4 k-mesh, bands at 1 k-point): 6 s on 16 vCPUs (AMD EPYC).", "Our DFT code, r²SCAN single point, 2 runs (1 atom): 4 s (5×5×5 k-mesh) and 4 s (8×8×8 k-mesh) on 4 vCPUs (AMD EPYC).", "Our DFT code, r²SCAN single point with band energies, 2 runs (1 atom, 5×5×5 k-mesh): 4 s (bands at 48 k-points) and 4 s (bands at 9 k-points) on 4 vCPUs (AMD EPYC).", "Our DFT code, r²SCAN+SOC single point with band energies (1 atom, 5×5×5 k-mesh, with a search for the band edges over many further k-points): 5 s on 4 vCPUs (AMD EPYC).", "Together these used 3.0 vCPU-minutes.", "Of these, the runs added for a study of the band edges with spin–orbit coupling (methods run: r²SCAN, r²SCAN+SOC) used 84 vCPU-seconds.", "A calculation may also rest on runs that weren't added for it."]}}